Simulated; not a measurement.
{"subject": "A step of wet etching: the Si–Ge bond of SiH(OH)₂–GeH₃, attacked in water by H₂O₂ with HCl, as an oxidant, with 3 further water molecules", "context": "The cluster is a free molecule that stands for one site of SiGe, with no lattice to hold it. The etchant is met in the SC-2 clean. Clusters and etchants are crossed systematically, so this needn't be a workable etch, and one step's rate isn't a film's etch rate.", "cluster_smiles": "O[SiH:1](O)[GeH3:2]", "etchant_smiles": "[OH:3][OH:4].Cl", "numbered_atoms": "1 is the centre, 2 leaves it, and 3 or an atom like it attacks, and parts from 4. Protons on N, O, S and halogens are free to move, so the names are of the starting forms.", "total_charge": 0, "method": {"search": "A learned potential (OrbMol-v2), with a correction for the solvent that we fitted to DFT, searched at random for the complexes, intermediates and saddles, with protons passing directly or by way of the other molecules. It kept only paths on which the named etchant breaks the named bond, though a water may bind the centre too, and which leave the cluster's other bonds whole. So an attack by another of the molecules, on another bond or on a capping group may be faster. Most of that search ran on a quicker network that we taught to copy the potential, which then refined the lowest. All structures are closed shells, so no path by way of radicals, or of the solid's own electrons and holes, was searched.", "structures_and_vibrations": "B3LYP-D4 in PySCF, in a C-PCM continuum of water with SMD's radii (but at least 2 Å for metals), then converged the lowest candidates, followed each saddle downhill to both its ends by relaxations in short steps, and gave the vibrations, by differences of its forces. Its basis is def2-SVP on H to F, and def2-TZVP on heavier atoms without the main groups' f functions, with diffuse functions on N, chalcogens and halogens. Every structure, vibration and energy here is from DFT or beyond. ", "energies": "Final energies are single points by PySCF, in the def2-TZVPD basis with density fitting, in SMD's continuum of water at 25 °C, with SMD18's radii for Br and I and at least 2 Å for each metal. Elements past Kr have def2's scalar-relativistic core potentials, and there is no other relativity, no spin–orbit coupling and no counterpoise correction. The second continuum is C-PCM, with 1.2 times the van der Waals radii (1.32 Å for H, and at least 2.4 Å for metals) and no surface tensions. The values in a vacuum are on the same structures. There most ions with two or more negative charges don't bind their last electrons, which only the basis holds in. CCSD(T) is a composite estimate of its basis limit in a vacuum, with ωB97M-V's solvation energy added: Hartree–Fock in quadruple zeta, MP2's correlation extrapolated from triple and quadruple zeta (both by PySCF), and Psi4's DLPNO-CCSD(T) less its local MP2 in triple zeta, with its normal cut-offs, but for a tight one on pairs and looser ones on triples. The bases are jun-cc-pV(n+d)Z for H, B to F and Al to Cl, cc-pwCVnZ for the d block, and aug-cc-pwCVnZ less its highest diffuse shell for the heavier p block, with core potentials from Cu on. The d block's outer cores and the heavier p block's d shells are correlated, and other cores are frozen. On 14 small reactions of ours, the local approximation was 0.014 eV (0.6% of their mean size) from canonical CCSD(T) on average, and at most 0.04 eV (3%), and bound every complex a little too weakly.", "charges_and_bond_orders": "Charges, Wiberg's bond orders (both in intrinsic atomic orbitals) and frontier levels are ωB97M-V's in SMD. Atoms are numbered by their lines in that point's own structure, and angles are in degrees.", "free_energies": "A free energy adds to each method's energy the zero-point and thermal terms of a rigid rotor and harmonic oscillator, with Grimme's free-rotor entropy for soft modes, at 1 mol/L. Each state is the lowest arrangement that was found for it, with no symmetry number or entropy of conformers, so values are for one bond. Changes of conformer and of hydrogen bonds, the moves of protons away from an intermediate's centre or within the reactants' and products' complexes, and a metal's uptake of water are all taken to be fast.", "barriers_and_rates": "The barrier is the largest rise in free energy along the path, from the separate reactants, their complex, or any intermediate that is reached before that rise's top. B3LYP-D4, with estimated thermal terms, judges which minima off the path are so reached. But where such a minimum seemed deep enough to raise the barrier, and its way in lay within about 30 kJ/mol of that top, ωB97M-V at 25 °C settles it for all methods. Every method's barrier is along the path that is lowest by ωB97M-V, which needn't be its own lowest. Rates are Eyring's, with no tunnelling or recrossing. The continuum is that of pure water at 25 °C at every temperature, which is a rough stand-in for a hot or concentrated bath, and its own entropy is counted in the energy. Bringing molecules together costs a gas's entropy here, so a barrier from the separate reactants probably grows too fast with temperature, by roughly 15 kJ/mol in 100 K, and these rates give no reliable activation energy."}, "known_errors": "These calculations missed their check against measurements, in every method. On 31 measured rates of molecules in water, ωB97M-V's barriers are 13 kJ/mol (17%) off on average, which is over a hundredfold in rate. It orders 49 of 53 clearly different pairs of molecules' rates rightly, but its differences are about as far off as the measured ones are large. Against 19 etch rates of Si, Ge and their compounds, each taken as one site's barrier, it's 27 kJ/mol (30%) off, and orders only 16 of 21 clear pairs rightly, so it doesn't predict selectivities. Its 22 activation energies are 30 kJ/mol (51%) too low on average. No molecule tested an oxidation, fluoride's attack on Si, or any bond of Si or Ge but Si–O, and nothing tested HfO₂, ZrO₂, a low-k film or any III–V compound but AlN. For bonds of Ge, ωB97M-V rightly makes SiGe slower than Si in TMAH, but with a barrier 40 kJ/mol (46%) too high. That of Ge in H₂O₂ is 57 (83%) too high, which wrongly makes it slower than Si there, though it really etches far faster. In our oxidations by peroxides, ωB97M-V is on average 14 kJ/mol (about 12% of the barrier) above CCSD(T) at 100 highest saddles whose O–O is over 1.7 Å, by up to 49, but on average level with it at 292 shorter ones. So a barrier with a long O–O is probably too high, and its choice between two mechanisms with unlike O–O lengths is unreliable. The products' complex is the lowest oxidised form that was found, which may lie further steps beyond the last saddle. In our own tests, three new searches in place of the one, with an earlier and less thorough way of following them up, moved 102 barriers by 4 kJ/mol (6%) on average, 13 of them by over 10, and by at most 26. Converging and vibrating the structures again in a triple-zeta basis on every atom moved 21 smaller cases' barriers by 1.2 kJ/mol (1.4%) on average, and by at most 4. The forces leave out the grid's response. Adding it, on a finer grid, moved 34 structures' free energies by 0.3 kJ/mol on average (0.4% of a typical barrier), and by at most 3.", "separate_reactants": {"about": "The zero of every level is the cluster alone at 1 mol/L, and the etchant together with its waters at 1 mol/L, each in the continuum. That leaves out the coming together of Cl⁻, H₃O⁺ and H₂O₂ from a dilute bath, whose free energy is +42 kJ/mol by ωB97M-V at 1 mol/L, from three waters round each.", "cluster": {"centre": "Si2", "centre's_charge": 1.28, "centre's_neighbours": [{"atoms": "Si2–Ge4", "group": "GeH₃, which leaves", "length_ang": 2.392, "bond_order": 0.92, "charge": 0.14}, {"atoms": "Si2–O1", "group": "OH", "length_ang": 1.658, "bond_order": 0.75, "charge": -0.91, "hydrogen_bonds_accepted": 0, "angle_from_the_leaving_atom": 110}, {"atoms": "Si2–O3", "group": "OH", "length_ang": 1.658, "bond_order": 0.75, "charge": -0.91, "hydrogen_bonds_accepted": 0, "angle_from_the_leaving_atom": 111}, {"atoms": "Si2–H6", "group": "H", "length_ang": 1.477, "bond_order": 0.89, "charge": -0.18, "angle_from_the_leaving_atom": 115}], "highest_filled_eV": -9.667, "lowest_empty_eV": 0.887}, "etchant_with_its_waters": {"molecules": "H₂O₂ + Cl⁻ + H₃O⁺ + 2 H₂O", "highest_filled_eV": -9.955}}, "mechanism": "oxidation in several steps", "lowest_path_found": [{"point": "the reactants' complex", "molecules": "GeSiH₆O₂ + H₂O₂ + Cl⁻ + H₃O⁺ + 2 H₂O", "free_energy_at_25_C_kJ_per_mol": {"ωB97M-V": 18.2, "PBE0-D3(BJ)": 13.1, "r²SCAN-D4": 12.2, "LC-ωPBE-D3(BJ)": 19.3, "ωB97M-V in C-PCM": 17.4}, "energy_without_thermal_terms_by_ωB97M-V_kJ_per_mol": -43.6, "centre": "Si2", "centre's_charge": 1.25, "centre's_neighbours": [{"atoms": "Si2–Ge4", "group": "GeH₃, which leaves", "length_ang": 2.391, "bond_order": 0.93, "charge": 0.16}, {"atoms": "Si2–O1", "group": "OH", "length_ang": 1.657, "bond_order": 0.75, "charge": -0.89, "hydrogen_bonds_accepted": 1, "angle_from_the_leaving_atom": 110}, {"atoms": "Si2–O3", "group": "OH", "length_ang": 1.662, "bond_order": 0.74, "charge": -0.88, "hydrogen_bonds_accepted": 1, "angle_from_the_leaving_atom": 110}, {"atoms": "Si2–H12", "group": "H", "length_ang": 1.478, "bond_order": 0.9, "charge": -0.17, "angle_from_the_leaving_atom": 114}]}, {"point": "saddle 1", "what": "Between the two ends of its descents, Si2–O6 forms and H13 moves from O10 to O3.", "unstable_mode_per_cm": "376i", "that_mode_mostly_changes": ["O10–H13", "O3–H13"], "free_energy_at_25_C_kJ_per_mol": {"ωB97M-V": 49.1, "PBE0-D3(BJ)": 48.2, "r²SCAN-D4": 43.2, "LC-ωPBE-D3(BJ)": 49.5, "ωB97M-V in C-PCM": 45.9}, "energy_without_thermal_terms_by_ωB97M-V_kJ_per_mol": -1.1, "centre": "Si2", "centre's_charge": 1.23, "centre's_neighbours": [{"atoms": "Si2–Ge4", "group": "GeH₃, which leaves", "length_ang": 2.393, "bond_order": 0.92, "charge": 0.17}, {"atoms": "Si2–O1", "group": "OH", "length_ang": 1.655, "bond_order": 0.75, "charge": -0.88, "hydrogen_bonds_accepted": 1, "angle_from_the_leaving_atom": 117}, {"atoms": "Si2–O3", "group": "OH₂", "length_ang": 1.797, "bond_order": 0.5, "charge": -0.75, "hydrogen_bonds_accepted": 0, "angle_from_the_leaving_atom": 97}, {"atoms": "Si2–O6", "group": "OH(O)", "length_ang": 2.185, "bond_order": 0.26, "charge": -0.38, "hydrogen_bonds_accepted": 0, "angle_from_the_leaving_atom": 84}, {"atoms": "Si2–H12", "group": "H", "length_ang": 1.472, "bond_order": 0.88, "charge": -0.18, "angle_from_the_leaving_atom": 122}], "other_changing_bonds": [{"atoms": "O3–H13", "length_ang": 1.156, "bond_order": 0.47}, {"atoms": "O10–H13", "length_ang": 1.266, "bond_order": 0.36}]}, {"point": "intermediate 1", "what": "an adduct", "molecules": "GeSiH₉O₄⁺ + Cl⁻ + 3 H₂O", "free_energy_at_25_C_kJ_per_mol": {"ωB97M-V": 47.7, "PBE0-D3(BJ)": 49.3, "r²SCAN-D4": 46.4, "LC-ωPBE-D3(BJ)": 47.8, "ωB97M-V in C-PCM": 46.2}, "energy_without_thermal_terms_by_ωB97M-V_kJ_per_mol": -6.2, "centre": "Si2", "centre's_charge": 1.21, "centre's_neighbours": [{"atoms": "Si2–Ge4", "group": "GeH₃, which leaves", "length_ang": 2.4, "bond_order": 0.91, "charge": 0.16}, {"atoms": "Si2–O1", "group": "OH", "length_ang": 1.644, "bond_order": 0.78, "charge": -0.92, "hydrogen_bonds_accepted": 0, "angle_from_the_leaving_atom": 121}, {"atoms": "Si2–O3", "group": "OH₂", "length_ang": 1.875, "bond_order": 0.42, "charge": -0.71, "hydrogen_bonds_accepted": 0, "angle_from_the_leaving_atom": 97}, {"atoms": "Si2–O6", "group": "OH(O)", "length_ang": 2.065, "bond_order": 0.31, "charge": -0.38, "hydrogen_bonds_accepted": 0, "angle_from_the_leaving_atom": 85}, {"atoms": "Si2–H12", "group": "H", "length_ang": 1.47, "bond_order": 0.89, "charge": -0.17, "angle_from_the_leaving_atom": 121}]}, {"point": "saddle 2", "what": "Between the two ends of its descents, H23 moves from O6 to O9.", "unstable_mode_per_cm": "403i", "that_mode_mostly_changes": ["O6–H23", "O9–H23"], "free_energy_at_25_C_kJ_per_mol": {"ωB97M-V": 49.8, "PBE0-D3(BJ)": 49.8, "r²SCAN-D4": 43.6, "LC-ωPBE-D3(BJ)": 49.5, "ωB97M-V in C-PCM": 50.5}, "energy_without_thermal_terms_by_ωB97M-V_kJ_per_mol": -1.1, "centre": "Si2", "centre's_charge": 1.22, "centre's_neighbours": [{"atoms": "Si2–Ge4", "group": "GeH₃, which leaves", "length_ang": 2.406, "bond_order": 0.9, "charge": 0.15}, {"atoms": "Si2–O1", "group": "OH", "length_ang": 1.654, "bond_order": 0.76, "charge": -0.92, "hydrogen_bonds_accepted": 0, "angle_from_the_leaving_atom": 121}, {"atoms": "Si2–O3", "group": "OH₂", "length_ang": 1.966, "bond_order": 0.35, "charge": -0.71, "hydrogen_bonds_accepted": 0, "angle_from_the_leaving_atom": 93}, {"atoms": "Si2–O6", "group": "O(O)", "length_ang": 1.882, "bond_order": 0.44, "charge": -0.44, "hydrogen_bonds_accepted": 1, "angle_from_the_leaving_atom": 87}, {"atoms": "Si2–H12", "group": "H", "length_ang": 1.473, "bond_order": 0.88, "charge": -0.18, "angle_from_the_leaving_atom": 121}], "other_changing_bonds": [{"atoms": "O6–H23", "length_ang": 1.232, "bond_order": 0.39}, {"atoms": "O9–H23", "length_ang": 1.185, "bond_order": 0.44}]}, {"point": "intermediate 2", "what": "an adduct", "molecules": "GeSiH₈O₄ + Cl⁻ + H₃O⁺ + 2 H₂O", "free_energy_at_25_C_kJ_per_mol": {"ωB97M-V": 47.1, "PBE0-D3(BJ)": 49.0, "r²SCAN-D4": 44.2, "LC-ωPBE-D3(BJ)": 50.7, "ωB97M-V in C-PCM": 47.2}, "energy_without_thermal_terms_by_ωB97M-V_kJ_per_mol": -11.8, "centre": "Si2", "centre's_charge": 1.24, "centre's_neighbours": [{"atoms": "Si2–Ge4", "group": "GeH₃, which leaves", "length_ang": 2.401, "bond_order": 0.9, "charge": 0.16}, {"atoms": "Si2–O1", "group": "OH", "length_ang": 1.704, "bond_order": 0.65, "charge": -0.84, "hydrogen_bonds_accepted": 1, "angle_from_the_leaving_atom": 119}, {"atoms": "Si2–O3", "group": "OH₂", "length_ang": 1.986, "bond_order": 0.35, "charge": -0.72, "hydrogen_bonds_accepted": 0, "angle_from_the_leaving_atom": 87}, {"atoms": "Si2–O6", "group": "O(O)", "length_ang": 1.763, "bond_order": 0.57, "charge": -0.57, "hydrogen_bonds_accepted": 0, "angle_from_the_leaving_atom": 89}, {"atoms": "Si2–H12", "group": "H", "length_ang": 1.479, "bond_order": 0.86, "charge": -0.21, "angle_from_the_leaving_atom": 125}]}, {"point": "saddle 3", "what": "Between the two ends of its descents, Ge4–O6 forms, Si2–Ge4 breaks, O5–O6 breaks and H21 moves from O1 to O5.", "unstable_mode_per_cm": "409i", "that_mode_mostly_changes": ["O5–O6", "Ge4–O6"], "free_energy_at_25_C_kJ_per_mol": {"ωB97M-V": 86.6, "PBE0-D3(BJ)": 71.7, "r²SCAN-D4": 43.9, "LC-ωPBE-D3(BJ)": 102.7, "ωB97M-V in C-PCM": 77.7}, "energy_without_thermal_terms_by_ωB97M-V_kJ_per_mol": 33.4, "centre": "Si2", "centre's_charge": 1.36, "centre's_neighbours": [{"atoms": "Si2–Ge4", "group": "GeH₃, which leaves", "length_ang": 2.508, "bond_order": 0.68, "charge": 0.12}, {"atoms": "Si2–O1", "group": "OH₂", "length_ang": 1.844, "bond_order": 0.42, "charge": -0.7, "hydrogen_bonds_accepted": 0, "angle_from_the_leaving_atom": 165}, {"atoms": "Si2–O3", "group": "OH", "length_ang": 1.687, "bond_order": 0.67, "charge": -0.86, "hydrogen_bonds_accepted": 1, "angle_from_the_leaving_atom": 100}, {"atoms": "Si2–O6", "group": "O(O)", "length_ang": 1.694, "bond_order": 0.7, "charge": -0.56, "hydrogen_bonds_accepted": 0, "angle_from_the_leaving_atom": 75}, {"atoms": "Si2–H12", "group": "H", "length_ang": 1.483, "bond_order": 0.82, "charge": -0.22, "angle_from_the_leaving_atom": 95}], "other_changing_bonds": [{"atoms": "Ge4–O6", "length_ang": 2.647, "bond_order": 0.13}, {"atoms": "O5–O6", "length_ang": 1.608, "bond_order": 0.82}]}, {"point": "the products' complex", "molecules": "GeSiH₆O₃ + Cl⁻ + H₃O⁺ + 3 H₂O", "free_energy_at_25_C_kJ_per_mol": {"ωB97M-V": -471.4, "PBE0-D3(BJ)": -457.6, "r²SCAN-D4": -468.7, "LC-ωPBE-D3(BJ)": -466.5, "ωB97M-V in C-PCM": -468.4}, "energy_without_thermal_terms_by_ωB97M-V_kJ_per_mol": -534.2, "centre": "Si2", "centre's_charge": 1.67, "centre's_neighbours": [{"atoms": "Si2–Ge4", "group": "GeH₃(O), which leaves", "length_ang": 3.188, "bond_order": 0, "charge": 0.83}, {"atoms": "Si2–O1", "group": "OH", "length_ang": 1.634, "bond_order": 0.79, "charge": -0.92, "hydrogen_bonds_accepted": 0}, {"atoms": "Si2–O3", "group": "OH", "length_ang": 1.647, "bond_order": 0.73, "charge": -0.91, "hydrogen_bonds_accepted": 1}, {"atoms": "Si2–O6", "group": "O(Ge)", "length_ang": 1.637, "bond_order": 0.74, "charge": -0.97, "hydrogen_bonds_accepted": 1}, {"atoms": "Si2–H12", "group": "H", "length_ang": 1.473, "bond_order": 0.84, "charge": -0.22}], "imaginary_modes_counted_as_real_per_cm": ["61i"]}], "barrier": {"at_25_C_kJ_per_mol": {"ωB97M-V": 86.6, "PBE0-D3(BJ)": 71.7, "r²SCAN-D4": 46.4, "LC-ωPBE-D3(BJ)": 102.7, "ωB97M-V in C-PCM": 77.7}, "range_over_the_methods_kJ_per_mol": 56.3, "that_range_as_percent_of_ωB97M-V's_barrier": 65, "by_ωB97M-V_it_runs": "from the separate reactants to saddle 3", "its_parts_by_ωB97M-V_kJ_per_mol": {"energy_in_a_vacuum": 11.4, "the_continuum": 21.9, "zero_point_energy": -0.2, "thermal_enthalpy": -1.1, "minus_T_times_entropy": 54.5}, "the_same_rise_by_the_structures'_B3LYP-D4_kJ_per_mol": 66.5}, "rates": [{"celsius": 25, "barrier_by_ωB97M-V_kJ_per_mol": 86.6, "log10_of_the_rate_per_second_with_1_mol_per_L_of_etchant_with_its_parts_together": {"ωB97M-V": -2.4, "PBE0-D3(BJ)": 0.2, "r²SCAN-D4": 4.7, "LC-ωPBE-D3(BJ)": -5.2, "ωB97M-V in C-PCM": -0.8}}, {"celsius": 80, "barrier_by_ωB97M-V_kJ_per_mol": 97.2, "log10_of_the_rate_per_second_with_1_mol_per_L_of_etchant_with_its_parts_together": {"ωB97M-V": -1.5, "PBE0-D3(BJ)": 0.7, "r²SCAN-D4": 4.6, "LC-ωPBE-D3(BJ)": -3.9, "ωB97M-V in C-PCM": -0.2}}], "net_reaction": {"about": "That bond's reaction with the neutral reagent, between separate molecules in the continuum with no explicit water, each at 1 mol/L but for water, which is pure. The path's own products may differ from these, as by taking up water. Against eight measured equilibria, ωB97M-V's net reactions are 28 kJ/mol (109%) too favourable for the four in which HF replaces a borate's OH, and 6 (47%) off on average for the rest.", "smiles": "OO + O[SiH](O)[GeH3] >> O + O[SiH](O)[O][GeH3]", "free_energy_at_25_C_kJ_per_mol": {"ωB97M-V": -474.8, "PBE0-D3(BJ)": -453.6, "r²SCAN-D4": -466.1, "LC-ωPBE-D3(BJ)": -467.4, "CCSD(T)": -481.9, "ωB97M-V in C-PCM": -472.3}, "energy_without_thermal_terms_by_ωB97M-V_kJ_per_mol": -488.8}, "other_saddles_or_held_points": {"about": "These are the structures' own B3LYP-D4 energies, with no thermal terms, above the reactants' complex. None is on the paths above.", "list": [{"between": ["the reactants' complex", "an adduct"], "is_a_saddle": true, "energy_kJ_per_mol": 69.0, "changing_bonds_ang": ["Si–O 1.93", "O–H 1.27", "O–H 1.16"]}, {"between": ["the products' complex", "an adduct"], "is_a_saddle": true, "energy_kJ_per_mol": 76.1, "changing_bonds_ang": ["Si–Ge 2.51", "Ge–O 2.66", "O–O 1.65"]}, {"between": ["the reactants' complex", "the products' complex"], "is_a_saddle": true, "energy_kJ_per_mol": 82.0, "changing_bonds_ang": ["Si–Ge 2.51", "Si–O 1.76", "Ge–O 2.67", "O–O 1.66", "O–H 1.46", "O–H 1.48", "O–H 1.05", "O–H 1.05"]}]}, "starts_in_the_search": 8954, "series": ["Si–GeH₃, with H or OH on the centre, in which what changes is the number of OH groups on the centre", "SiH(OH)₂–GeH₃ with each etchant"], "structures_ang": {"the separate cluster": ["O -0.442 -1.701 1.087", "Si 0.398 -0.875 -0.080", "O 1.960 -0.558 0.377", "Ge -0.744 1.148 -0.652", "H -0.823 -1.207 1.831", "H 0.532 -1.844 -1.187", "H 2.138 0.203 0.952", "H -0.826 2.081 0.575", "H -0.011 1.902 -1.780", "H -2.182 0.850 -1.123"], "the reactants' complex": ["O -0.914 1.292 0.156", "Si 0.663 1.796 0.080", "O 1.645 0.617 -0.561", "Ge 1.413 2.411 2.265", "O -2.471 -1.411 -0.779", "O -2.713 -0.111 -1.350", "Cl 1.362 -2.034 1.051", "O -0.176 -2.322 -1.529", "O 0.931 -0.538 -2.928", "O -1.500 -0.855 1.674", "H -1.149 0.643 0.867", "H 0.693 2.893 -0.909", "H 1.308 -0.015 -2.178", "H 2.896 2.836 2.245", "H 1.266 1.223 3.239", "H 0.582 3.588 2.818", "H 1.710 -0.220 -0.036", "H 0.276 -1.626 -2.166", "H -1.843 -0.934 2.577", "H -1.104 -1.968 -1.288", "H 0.354 -2.300 -0.669", "H 1.691 -0.852 -3.444", "H -2.320 -1.246 0.193", "H -1.974 0.446 -0.989", "H -0.627 -1.314 1.661"], "saddle 1": ["O -0.429 1.198 0.109", "Si 1.106 0.586 0.008", "O 1.309 1.139 -1.689", "Ge 1.324 -1.760 -0.407", "O 0.951 1.040 3.089", "O 1.037 -0.011 2.109", "Cl -2.093 1.314 2.702", "O -2.294 0.920 -1.920", "O -0.858 -1.552 2.972", "O -0.216 0.501 -3.458", "H -1.522 -0.827 2.925", "H 2.215 1.395 0.540", "H 0.616 0.812 -2.556", "H 2.771 -2.068 -0.849", "H 0.983 -2.659 0.795", "H 0.385 -2.128 -1.576", "H -0.015 1.292 3.059", "H -1.710 1.016 -1.130", "H -0.947 1.169 0.952", "H -2.853 0.151 -1.731", "H 2.218 1.243 -2.019", "H -1.135 -2.198 2.303", "H 0.372 -0.719 2.431", "H -1.104 0.587 -2.987", "H -0.110 -0.441 -3.673"], "intermediate 1": ["O 0.386 1.594 0.351", "Si 1.361 0.352 -0.107", "O 1.425 1.020 -1.858", "Ge 0.444 -1.794 -0.664", "O 2.128 0.519 2.720", "O 1.488 -0.396 1.813", "Cl -2.382 1.151 1.655", "O -2.657 0.219 -1.342", "O -0.639 -0.970 3.044", "O -0.814 1.334 -2.955", "H -1.299 -0.346 2.643", "H 2.809 0.549 0.049", "H 0.505 1.167 -2.344", "H -0.149 -1.767 -2.086", "H 1.562 -2.857 -0.628", "H -0.659 -2.230 0.320", "H 2.877 -0.016 3.043", "H -2.529 -0.742 -1.342", "H -0.449 1.424 0.850", "H -2.576 0.484 -0.396", "H 2.044 0.606 -2.484", "H -0.942 -1.857 2.791", "H 0.610 -0.663 2.316", "H -1.036 2.275 -3.038", "H -1.507 0.945 -2.350"], "saddle 2": ["O 0.109 1.677 0.413", "Si 1.293 0.616 -0.043", "O 1.153 1.432 -1.827", "Ge 0.755 -1.577 -0.876", "O 2.048 0.731 2.631", "O 1.528 -0.190 1.642", "Cl -2.380 0.767 2.109", "O -1.286 1.420 -2.663", "O -0.285 -1.261 2.824", "O -2.703 -0.121 -0.922", "H -1.071 -0.656 2.639", "H 2.682 1.103 -0.013", "H 0.206 1.424 -2.219", "H 0.100 -1.504 -2.270", "H 2.044 -2.419 -1.005", "H -0.203 -2.340 0.063", "H 2.914 0.331 2.834", "H -1.402 1.014 -3.536", "H -0.575 1.392 1.059", "H -1.802 0.848 -2.035", "H 1.759 1.102 -2.512", "H -0.494 -2.115 2.406", "H 0.620 -0.774 2.234", "H -2.401 -1.043 -0.952", "H -2.607 0.141 0.022"], "intermediate 2": ["O -0.457 -0.613 1.185", "Si -1.248 0.732 0.501", "O 0.071 0.602 -0.977", "Ge -0.376 2.930 0.914", "O -3.315 -0.167 1.934", "O -2.403 0.973 1.811", "Cl 3.566 -2.191 0.150", "O 0.648 -2.520 -0.075", "O -0.076 -1.715 -2.459", "O 2.623 0.732 -0.392", "H 0.216 -1.755 0.472", "H -2.240 0.390 -0.541", "H 1.055 0.640 -0.746", "H -0.976 3.613 2.160", "H 1.157 2.879 1.106", "H -0.647 3.851 -0.297", "H -4.137 0.192 1.556", "H 0.555 -1.808 -3.192", "H 1.666 -2.425 0.004", "H 0.399 -2.333 -1.035", "H -0.797 -0.883 2.054", "H -0.927 -2.037 -2.800", "H -0.044 -0.169 -1.585", "H 2.711 1.248 0.425", "H 2.975 -0.166 -0.173"], "saddle 3": ["O -1.571 -0.814 -0.152", "Si -1.282 1.000 -0.314", "O -0.012 0.721 -1.388", "Ge -0.939 3.447 0.117", "O -0.838 -0.270 2.178", "O -0.933 1.100 1.341", "Cl -1.418 -2.851 -2.258", "O 1.843 -0.674 2.007", "O 1.979 -0.789 -0.533", "O 1.476 -3.178 -1.242", "H -1.492 -1.512 -0.893", "H -2.598 1.158 -0.979", "H 1.796 -1.766 -0.825", "H -2.060 4.077 0.983", "H 0.409 3.881 0.745", "H -1.019 4.166 -1.263", "H -1.410 -0.039 2.932", "H 1.229 -0.220 -0.890", "H 2.340 0.082 2.358", "H 0.895 -0.491 2.218", "H -1.335 -1.169 0.738", "H 1.941 -0.737 0.501", "H 0.393 1.506 -1.790", "H 0.558 -3.151 -1.621", "H 2.047 -3.475 -1.969"], "the products' complex": ["O -1.804 -1.236 0.613", "Si -1.650 0.351 0.255", "O -1.032 0.573 -1.255", "Ge -0.075 2.815 1.521", "O 1.308 -0.558 2.330", "O -0.627 1.075 1.307", "Cl 0.041 -3.312 -0.810", "O -1.197 -1.412 -3.014", "O 2.110 -1.301 0.035", "O 1.682 0.747 -1.403", "H -1.196 -1.904 0.212", "H -2.989 0.954 0.375", "H 0.692 0.791 -1.382", "H 1.259 2.922 0.772", "H -1.175 3.693 0.912", "H 0.070 2.976 3.037", "H 0.542 0.011 2.068", "H 1.451 -1.996 -0.283", "H -0.833 -2.118 -2.431", "H -2.091 -1.711 -3.242", "H 0.930 -1.287 2.847", "H 1.814 -1.039 0.996", "H -1.187 -0.126 -1.954", "H 1.974 -0.457 -0.559", "H 1.982 1.550 -0.947"]}, "run_times": ["search by a learned potential (OrbMol-v2) plus a model of solvation (25 atoms): 641 s on 32 vCPUs (AMD EPYC).", "convergence of saddles, with the descents to their ends, by B3LYP-D4 in C-PCM water, in PySCF, 7 runs (25 atoms): 557 to 1,437 s each on 8 vCPUs (AMD EPYC, Intel Xeon).", "relaxation of the lowest candidates by B3LYP-D4 in C-PCM water, in PySCF, 4 runs (25 atoms): 234 to 742 s each on 8 vCPUs (AMD EPYC, Intel Xeon).", "vibrations by B3LYP-D4 in C-PCM water, in PySCF, 7 runs (25 atoms): 686 to 1,069 s each on 16 vCPUs (AMD EPYC, Intel Xeon).", "def2-TZVPD single points in PySCF, in four functionals in SMD water, and in ωB97M-V also in C-PCM and a vacuum, 17 runs (3 to 25 atoms): 18 to 1,082 s each on 4 vCPUs (AMD EPYC).", "search by a learned potential (OrbMol-v2) plus a model of solvation, 3 runs (3 to 10 atoms): 10 to 215 s each on 4 vCPUs (AMD EPYC).", "relaxation of the lowest candidates by B3LYP-D4 in C-PCM water, in PySCF, 5 runs (3 to 15 atoms): 17 to 210 s each on 4 vCPUs (AMD EPYC).", "vibrations by B3LYP-D4 in C-PCM water, in PySCF, 5 runs (3 to 15 atoms): 7 to 344 s each on 4 vCPUs (AMD EPYC).", "search by a learned potential (OrbMol-v2) plus a model of solvation, 2 runs (11 to 15 atoms): 77 to 351 s each on 16 vCPUs (AMD EPYC)."]}